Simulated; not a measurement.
{"formula": "KNiRhBr6", "space_group": "P312", "property": "orbital make-up of the electronic states", "method": {"name": "r²SCAN+U+rVV10 (U = 2.4 eV on Ni), with Löwdin's projections of the states", "program": "our DFT code", "known_error": "In our tests on eleven compounds of Cr to Ni, VASP's U, which acts on other orbitals than our DFT code's, gave the d states 1 to 9 points more of the valence edge, in one made the lowest empty state another band's, and moved the d states' centre up by up to 0.4 eV and the anion's p down by up to 0.6 in the five where those were compared, while another choice of orbitals often changes a share by 10 to 60% of itself."}, "notes": ["Our DFT code projects the states on free atoms' orbitals, made orthogonal by Löwdin's method, and our own script averages over energy, so counts and shares are approximate.", "A shell's centre is the mean energy of the middle 80% of its filled states, over all its element's atoms, and its marks are the means around their 10% and 90% points. Its count includes its share of the bonds, so a formally empty shell has one too.", "Energies are from the valence-band top, and states are counted down to −12 eV, or −17 for K 3p and Br 4p. A shell may have gaps between its marks, so its centre is a mean and needn't be a level. Weight in a distant band can pull a mark far out, and the centre too.", "The U lowers the filled states of the shell that it acts on and raises the empty ones, so these figures depend on its size.", "The shares of the highest filled and the lowest empty state are means over any states that are degenerate with them. Those within 0.3 eV can differ, since a flatter band nearby can outweigh that state.", "The rest of the states lies in shells that aren't named, such as most elements' outer s, or in no orbital, as between the atoms. Most metals' empty p shells aren't projected on, so their neighbours' counts and shares take in part of that weight.", "These states are calculated without spin–orbit coupling, which would split Br 4p.", "The remaining notes are on the crystal's structure and ground state.", "In our tests on five chlorides and bromides, the gap in r²SCAN with a U was up to 1.5 eV too narrow.", "r²SCAN+U+rVV10 can choose the wrong magnetic order, or give one to a crystal that really has none."], "caution": "The crystal's structure or ground state is in some doubt; see the notes after the results.", "structure": {"cell": {"a": 6.491, "c": 7.224}, "sites": [["K", "1a", 0, 0, 0], ["Ni", "1d", "1/3", "2/3", 0.5], ["Rh", "1f", "2/3", "1/3", 0.5], ["Br", "6l", 0.3661, 0.0068, 0.3027]], "relaxed_in": "r²SCAN+U+rVV10 (U = 2.4 eV on Ni)", "starting_structure": "a calculated one from the Alexandria database"}, "values": {"filled_shells": {"K 3p": {"electrons_per_atom": 6.0, "centre_eV": -12.69, "lower_mark_eV": -12.7, "upper_mark_eV": -12.6}, "Ni 3d": {"electrons_per_atom": 8.3, "centre_eV": -3.64, "lower_mark_eV": -5.4, "upper_mark_eV": -1.9}, "Rh 4d": {"electrons_per_atom": 7.8, "centre_eV": -1.94, "lower_mark_eV": -4.1, "upper_mark_eV": -0.1}, "Br 4p": {"electrons_per_atom": 5.4, "centre_eV": -2.26, "lower_mark_eV": -4.3, "upper_mark_eV": -0.5}}, "shares_within_0.3_eV_of_the_valence_band_top_percent": {"Br 4p": 51, "Rh 4d": 47, "Ni 3d": 1, "the rest": 1}, "shares_within_0.3_eV_of_the_conduction_band_bottom_percent": {"Rh 4d": 47, "Br 4p": 45, "Ni 3d": 2, "the rest": 6}, "shares_of_the_highest_filled_state_percent": {"Br 4p": 58, "Rh 4d": 41, "the rest": 1}, "shares_of_the_lowest_empty_state_percent": {"Rh 4d": 49, "Br 4p": 45, "the rest": 6}, "other_spins_edge_below_the_valence_band_top_eV": 0.01, "other_spins_edge_above_the_conduction_band_bottom_eV": 0.03, "top_and_bottom_have_opposite_spins": true}, "ground_state": {"method": "r²SCAN+U+rVV10", "program": "our DFT code", "energy_above_hull_meV_per_atom": 39, "magnetic_order": "ferromagnetic", "kind_of_order_is_decided_in_this_method": false}, "notes_on_the_results": {"notes": ["The highest energy at which K 3p holds most of the states is −12.63 eV, and the next band begins 7.15 eV above that.", "The remaining notes are on the crystal's structure and ground state.", "The magnetic order is undecided, since the lowest states are too close to rank with confidence."]}, "run_times": {"this_property": ["Our DFT code, r²SCAN+U+rVV10 single point with density of states (9 atoms, 100 k-points, 800-point k-mesh for the density of states, spin-polarised): 49 s on 16 vCPUs (Intel Xeon)."]}}